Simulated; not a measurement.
{"formula": "SrTaO3", "space_group": "Imma", "property": "relaxed structure and formation energy", "method": {"name": "r²SCAN", "program": "dft", "known_error": "On oxides and halides in our tests, it missed measured formation enthalpies by 0.07 eV per atom and volumes by 1% on average. Its competing phases and elements may have used any of our builds. Put on one zero, their energies agreed within 0.13 meV per atom in nine of ten, but about one magnetic run in fifty ended in another state."}, "notes": ["A learned potential took the relaxation's first steps, and DFT finished it. No distortion of lower symmetry was looked for, except any that an order of spins or orbitals brings, so the crystal may be unstable against one.", "The values with spin–orbit coupling rest on a further run, with no atom moved. All the others leave it out.", "The hull is built from a list of measured and predicted phases of these elements, in the same method. Most of those were relaxed by a learned potential and then loosely by DFT, which in a few left the potential's cell as it was.", "In our tests the cohesive energies of 22 transition metals missed by 0.4 eV per atom on average, and a compound carries its elements' errors in proportion.", "The states at the Fermi level are averaged over about 0.1 eV.", "A label such as O1 counts that element's sites, in the structure's order.", "The formation energy is relative to fcc Sr (ferromagnetic in r²SCAN, unlike the real metal; the moments lower that metal by about 8 meV per Sr atom), bcc Ta and O₂ molecules."], "structure": {"cell": {"a": 5.693, "b": 8.045, "c": 5.708}, "sites": [["Sr", "4e", 0, 0.25, 0.4993], ["Ta", "4a", 0, 0, 0], ["O", "4e", 0, 0.25, 0.9712], ["O", "8g", 0.25, 0.0147, 0.25]], "relaxed_in": "r²SCAN", "before_relaxation": {"source": "a calculated one from the Open Quantum Materials Database", "space_group": "Imma", "cell": {"a": 5.695, "b": 8.051, "c": 5.725}, "sites": [["Sr", "4e", 0, 0.25, 0.4983], ["Ta", "4a", 0, 0, 0], ["O", "4e", 0, 0.25, 0.9626], ["O", "8g", 0.25, 0.0193, 0.25]]}}, "values": {"formation_energy_eV_per_atom": -3.122, "energy_above_hull_meV_per_atom": 73, "cohesive_energy_eV_per_atom": 6.78, "band_gap_eV": 0.0, "states_at_fermi_level_per_eV_per_atom": 0.22, "unenhanced_sommerfeld_coefficient_mJ_per_K2_per_mol_of_atoms": 0.52, "density_g_per_cm3": 8.04, "volume_Å3_per_atom": 13.07, "magnetic_order": "none", "formation_energy_with_spin_orbit_eV_per_atom": -3.121, "band_gap_with_spin_orbit_eV": 0.0, "states_at_fermi_level_with_spin_orbit_per_eV_per_atom": 0.23, "dimensions_of_bonding": 3, "is_polar": false, "nearest_neighbours_Å": {"Ta–O": 2.02, "Sr–O": 2.69}, "neighbours": {"Sr": "12 O at 2.69 to 3.01 Å [SrO₁₂ cuboctahedron]", "Ta": "6 O at 2.02 Å [TaO₆ octahedron]", "O1": "2 Ta at 2.02 Å (171° apart) and 4 Sr (1 at 2.69, 2 at 2.85 and 1 at 3.01 Å)", "O2": "2 Ta at 2.02 Å (173° apart) and 4 Sr (2 at 2.76 and 2 at 2.93 Å)"}, "shortest_distances_of_other_pairs_Å": {"Sr–Ta": 3.49}, "lowest_mixture_of_other_formulas": [{"formula": "Sr5Ta4O15", "space_group": "P-3c1", "share_of_atoms": 0.96, "formation_energy_eV_per_atom": -3.329, "structure_is_from": "the Materials Project"}, {"formula": "Ta", "space_group": "P-42_1m", "share_of_atoms": 0.04, "formation_energy_eV_per_atom": -0.01, "lies_below_the_elements_reference": true, "structure_is_from": "the Materials Project"}], "energy_above_that_mixture_meV_per_atom": 73}, "notes_on_the_results": {"notes": ["Through its 12 O, Sr shares faces with 6 Sr and 8 Ta, and corners with 12 Sr. Through its 6 O, Ta shares faces with 8 Sr, and corners with 6 Ta (Ta–O–Ta 171 to 173°).", "Another structure of this formula, one built by analogy in space group Pnma, lies 1 meV per atom below the crystal, which counts as a tie, and has nearly the same volume.", "No lower state came from starting with parallel or opposed spins."]}, "run_times": {"relaxation_and_ground_state": ["The learned potential PET-MAD, first guess at the structure, which DFT may not use (10 atoms): 12 s on 4 vCPUs (AMD EPYC).", "r²SCAN single point, 10 runs: from 6 s (10 atoms, 144 k-points, light settings) to 18 s (10 atoms, 9×9×9 k-mesh) on 4 vCPUs (AMD EPYC), summing to 1.9 min.", "r²SCAN single point, 2 runs (20 atoms, 72 k-points, spin-polarised, light settings): 8 to 11 s each on 16 vCPUs (AMD EPYC).", "r²SCAN relaxation, 2 runs (10 atoms, 5 steps): 5 s (300 k-points) and 8 s (9×9×9 k-mesh) on 16 vCPUs.", "r²SCAN single point with band energies (10 atoms, 7×7×7 k-mesh, bands at 244 k-points): 8 s on 16 vCPUs (AMD EPYC).", "r²SCAN single point with density of states (10 atoms, 5×5×5 k-mesh, 10×10×10 k-mesh for the density of states): 13 s on 4 vCPUs (AMD EPYC).", "r²SCAN+SOC single point with density of states (10 atoms, 5×5×5 k-mesh, 10×10×10 k-mesh for the density of states): 21 s on 16 vCPUs (AMD EPYC).", "Together these used 26 vCPU-minutes."]}}